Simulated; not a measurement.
{"formula": "Ni5Sn7", "space_group": "I4mm", "property": "Bader charges", "method": {"name": "r²SCAN, with Bader's analysis of the density", "program": "our DFT code", "known_error": "In our tests on over 100 crystals, our DFT code's and VASP's mean charges of an element differed by 0.01 e in the median, and by about 0.3 e at most, in perchlorates, where our DFT code's match a calculation with all the electrons."}, "notes": ["Sites are numbered by element in the order of the structure's list, and are given only where an element's atoms differ by 0.05 e or more.", "A Bader charge is not an oxidation state: in a salt it's usually smaller, and in an alloy it also counts how the atoms share the space.", "Our own script averages the atoms' charges, and gives any maximum of the density on a bond between two like atoms of a non-metal or metalloid to those atoms.", "Electrons between the atoms, as in an electride, count as an atom's unless the density has a maximum there.", "The values leave out spin–orbit coupling.", "The remaining notes are on the crystal's structure and ground state.", "r²SCAN puts grey tin, the reference for Sn, about 0.1 eV per atom too far below white tin, the metal (against the real difference in Mehl et al., arXiv:2010.07168). So a metal's formation energy can be about 0.1 eV too high for each Sn atom, as our fit to measured intermetallics also finds, with a wide scatter. That changes its energy above the hull only where elemental Sn is a competing phase."], "structure": {"cell": {"a": 8.328, "c": 6.274}, "sites": [["Ni", "2a", 0, 0, 0], ["Ni", "8d", 0.2376, 0, 0.3242], ["Sn", "2a", 0, 0, 0.6017], ["Sn", "4b", 0, 0.5, 0.0919], ["Sn", "8c", 0.215, 0.215, 0.9976]], "relaxed_in": "r²SCAN", "starting_structure": "a calculated one from the Alexandria database"}, "values": {"mean_charges_e": {"Ni": -0.37, "Sn": 0.27}, "charges_of_unlike_sites_e": {"Sn1": 0.3, "Sn2": 0.22, "Sn3": 0.28}, "mean_basin_volumes_Å3": {"Ni": 13.9, "Sn": 21.1}}, "ground_state": {"method": "r²SCAN", "program": "our DFT code", "energy_above_hull_meV_per_atom": 72, "magnetic_order": "none"}, "run_times": {"this_property": ["Our DFT code, r²SCAN single point with Bader charges (12 atoms, 8×8×8 k-mesh): 69 s on 4 vCPUs (Intel Xeon)."]}}